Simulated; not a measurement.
{"formula": "La2RhGe6", "space_group": "P-3m1", "property": "Bader charges", "method": {"name": "r²SCAN, with Bader's analysis of the density", "program": "our DFT code", "known_error": "In our tests on over 100 crystals, our DFT code's and VASP's mean charges of an element differed by 0.01 e in the median, and by about 0.3 e at most, in perchlorates, where our DFT code's match a calculation with all the electrons."}, "notes": ["A Bader charge is not an oxidation state: in a salt it's usually smaller, and in an alloy it also counts how the atoms share the space.", "Our own script averages the atoms' charges, and gives any maximum of the density on a bond between two like atoms of a non-metal or metalloid to those atoms.", "Electrons between the atoms, as in an electride, count as an atom's unless the density has a maximum there."], "structure": {"cell": {"a": 6.223, "c": 5.399}, "sites": [["La", "2d", "1/3", "2/3", 0.1765], ["Rh", "1a", 0, 0, 0], ["Ge", "6i", 0.1731, 0.8269, 0.6815]], "relaxed_in": "r²SCAN", "starting_structure": "a calculated one from the Alexandria database"}, "values": {"mean_charges_e": {"La": 1.46, "Rh": -0.64, "Ge": -0.38}, "mean_basin_volumes_Å3": {"La": 21.2, "Rh": 19.1, "Ge": 19.9}}, "ground_state": {"method": "r²SCAN", "program": "our DFT code", "energy_above_hull_meV_per_atom": 103, "magnetic_order": "none"}, "run_times": {"this_property": ["Our DFT code, r²SCAN single point with Bader charges (9 atoms, 576 k-points): 33 s on 4 vCPUs (Intel Xeon)."]}}